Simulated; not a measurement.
{"material": "amorphous SiO₂/largely crystalline HfO₂ with an oxide layer of 75% Ba and 25% Gd", "family": "dipole layers between amorphous silica and largely crystalline hafnia", "design": {"dopant": "Gd", "codopant": "Ba", "share": 75}, "added_cations_1e14_per_cm2": {"Ba": 5.44, "Gd": 1.81}, "method": "Learned potentials made this structure. NEP89 quenched the two films, and PET-MAD relaxed them, and then, with every mass set to 25 u, melted the middle of the stack at 5000 K, held it at 3200 K for 4.5 ps, cooled it to 1400 K in 9 ps and then to 100 K, and relaxed it. r²SCAN in VASP at 420 eV (PAW, Γ point, dipole correction) then relaxed it for up to 12 steps, towards 0.12 eV/Å. Atoms tagged 0 stayed where the potentials put them, and those tagged 2 moved as one body. A threshold shift is the vacuum step of a blank, which is the same stack with a layer of HfO₂, less this stack's. The learned potential is poor for open 4f shells, so it melted Y in place of Gd, and only the DFT relaxation tells the two apart. There Gd is trivalent, with its 4f electrons held in the core, so their levels are left out of the gap. Our DFT code has no PAW file of Eu, Gd or Yb with 4f in the core, so VASP calculated these cells. The undoped ones are our DFT code's.", "check_against_measurements": "This method missed its check: for six elements, differences between mean shifts were 0.32 V off, where 0.25 was allowed and predicting no change gives 0.44. That supports a large change's direction, and not its size. The other quantities are unchecked. No measured shift was compared for Ba. Measured with Gd alone, in other stacks: about −0.35 V from a cap of unknown dose, though +0.11 V without the gate's silicon overlayer (Caraveo-Frescas et al., Applied Physics Letters, 2012).", "limits": "There is no silicon channel, gate metal or fixed charge, and the layer was put at the interface by hand. The potentials have no explicit long-range electrostatics. PET-MAD's energies favour large dipoles more than r²SCAN's do, so it probably exaggerates differences between layers. The slab's free faces can set its gap. The melt's height is fixed by an assumed volume for each oxide, which the added thickness mostly repeats.", "note": "This is one small glass. Its step scatters from glass to glass by 0.6 to 1.2 V, depending on the layer, so only the mean of many is a prediction. A state's shares are of its weight inside VASP's PAW spheres, and another division would give other shares.", "zero_of_the_shifts": "The blank only adds HfO₂ to HfO₂, which should shift nothing, yet its vacuum step lies 0.26 ± 0.05 V from that of the stack with no layer, for an unknown cause. So the zero of these shifts is unsure by about that much, and those from the blank were mostly more negative than the measured ones.", "threshold_shift_of_all_cells_V": {"mean": -1.005, "standard_error": 0.079, "cells": 126, "mean_from_the_stack_with_no_layer": -0.74}, "r2SCAN": {"vacuum_step_hafnia_less_silica_eV": -2.918, "slab_gap_eV": 2.524, "highest_filled_state_shares": {"O": 0.96, "Si": 0.01, "Hf": 0.0, "Ba": 0.03, "Gd": 0.0}, "lowest_empty_state_shares": {"O": 0.24, "Si": 0.0, "Hf": 0.75, "Ba": 0.0, "Gd": 0.01}, "threshold_shift_V": 1.828, "largest_force_left_eV_per_angstrom": 0.3, "dopants": {"Ba": {"effective_coordination_number": 5.69, "oxygen_bond_angstrom": 2.698, "share_of_its_oxygens_on_Si": 0.59, "share_of_its_oxygens_on_Hf": 0.48}, "Gd": {"effective_coordination_number": 4.02, "oxygen_bond_angstrom": 2.21, "share_of_its_oxygens_on_Si": 0.11, "share_of_its_oxygens_on_Hf": 0.89}}, "Si_O_Si_bridges": 44, "oxygens_on_one_Si": 10, "O_O_bonds": 0}, "structure_from_the_learned_potentials": {"cell_angstrom": [10.5, 10.5, 30.0], "elements": "O O O Si O O Si Si O O O O O O Si O O Si Si O O O Si O O Si Si Si Si O O O Si Si O O O O O O O O O Si O Si O O O O O O Si Si Si O Si O Si O Si O O Si O Si Si O O O O O O O Hf Hf O O O Hf O O O Hf O Hf Hf O O O O Hf O Hf O O Hf O Hf O Hf O O Hf O Hf O O O O O O Hf O O O O Hf Hf Hf O O O O O Hf O Hf O O O Hf Hf Hf O O Hf O Hf O O O O O Ba O Ba O O O O O Gd Ba O Gd Ba Ba O O Ba", "tags": "01010100010011000111100111110000001010000111001100110011100000001111001121211112211112222111111121111222212212222111221122211112121121122122112111111111111111111", "positions_angstrom": [[1.491, 1.993, 8.894], [2.497, 4.169, 10.275], [9.067, 2.102, 5.389], [3.663, 0.59, 14.092], [9.126, 8.83, 7.546], [4.381, 5.208, 11.782], [10.117, 4.784, 8.27], [3.852, 3.66, 6.558], [1.049, 8.034, 7.613], [3.41, 9.514, 10.42], [8.272, 7.332, 5.546], [5.706, 0.946, 8.116], [7.17, 2.024, 9.924], [0.226, 10.206, 8.958], [5.2, 6.271, 7.172], [8.322, 10.027, 5.351], [3.523, 3.583, 8.118], [0.512, 1.038, 9.801], [2.988, 5.553, 11.072], [1.579, 5.645, 11.964], [9.918, 8.782, 12.539], [2.605, 4.09, 5.645], [10.39, 8.672, 8.549], [1.407, 0.634, 11.092], [7.763, 7.933, 11.225], [8.996, 2.709, 11.505], [6.644, 9.112, 10.778], [0.164, 5.095, 11.399], [1.323, 4.971, 6.02], [8.034, 4.657, 5.742], [4.728, 7.453, 6.166], [4.507, 6.543, 8.62], [7.152, 0.854, 8.867], [3.943, 8.838, 6.462], [2.945, 7.024, 10.341], [4.949, 4.838, 6.468], [10.242, 4.874, 9.84], [9.481, 3.463, 7.566], [6.614, 1.457, 5.67], [8.233, 0.871, 7.648], [0.058, 4.29, 5.28], [7.329, 9.883, 9.533], [3.516, 0.801, 12.512], [3.912, 8.099, 9.508], [1.112, 4.947, 7.648], [1.286, 8.006, 6.0], [9.723, 1.847, 10.312], [3.65, 1.748, 10.186], [4.82, 10.1, 6.035], [6.773, 6.34, 7.433], [10.352, 3.649, 12.074], [10.077, 7.856, 9.911], [9.26, 3.594, 5.949], [5.319, 1.043, 6.525], [2.778, 2.886, 9.355], [3.794, 9.502, 14.337], [3.008, 0.423, 10.995], [9.29, 6.03, 7.631], [9.034, 8.709, 5.922], [0.013, 8.662, 5.272], [8.076, 6.075, 6.549], [2.578, 8.879, 5.612], [1.52, 6.485, 5.523], [8.101, 0.973, 6.025], [5.461, 8.168, 10.177], [3.917, 8.788, 15.783], [9.421, 7.8, 11.427], [9.577, 6.214, 11.92], [3.565, 8.89, 8.041], [4.25, 2.17, 6.129], [6.322, 10.078, 11.992], [7.912, 3.927, 11.485], [6.862, 5.407, 24.021], [3.323, 0.91, 19.052], [4.15, 5.644, 24.121], [4.948, 10.196, 19.019], [8.974, 0.948, 19.09], [3.967, 8.528, 19.397], [7.623, 0.851, 16.05], [4.266, 1.742, 24.161], [8.174, 0.293, 24.163], [1.452, 7.451, 18.617], [6.561, 3.691, 15.776], [9.078, 6.659, 20.266], [5.054, 1.356, 14.522], [6.931, 7.335, 23.335], [1.367, 3.6, 22.552], [5.228, 7.357, 24.554], [10.447, 3.525, 24.14], [7.985, 6.236, 15.773], [0.919, 10.176, 20.621], [2.406, 0.952, 17.023], [8.949, 8.673, 19.561], [8.01, 10.319, 17.658], [8.274, 1.254, 21.669], [3.05, 5.03, 18.498], [9.524, 9.115, 23.956], [3.148, 9.481, 21.93], [3.328, 3.037, 19.025], [7.358, 3.91, 20.963], [9.431, 10.199, 20.645], [7.99, 8.093, 24.728], [8.277, 6.217, 22.19], [9.14, 5.144, 23.715], [5.657, 1.991, 22.728], [2.192, 8.574, 20.258], [2.68, 2.151, 23.079], [4.86, 5.431, 22.306], [6.229, 1.141, 18.16], [2.295, 5.057, 23.558], [2.944, 0.034, 24.32], [8.449, 9.048, 22.246], [6.352, 3.913, 22.573], [2.676, 6.727, 21.079], [8.731, 8.762, 16.63], [0.37, 7.35, 20.877], [10.223, 6.804, 24.201], [4.139, 8.971, 23.79], [7.642, 4.739, 17.174], [6.929, 7.497, 16.854], [4.597, 3.692, 24.635], [5.458, 0.052, 24.281], [7.985, 3.331, 23.619], [6.493, 9.074, 18.137], [2.62, 7.834, 15.998], [5.867, 1.938, 16.245], [1.531, 2.529, 17.928], [9.351, 1.836, 23.498], [7.875, 6.391, 18.644], [0.172, 0.387, 24.108], [2.036, 3.779, 20.572], [6.87, 2.211, 19.948], [6.794, 0.151, 22.655], [1.574, 5.663, 19.714], [5.815, 5.855, 17.374], [2.843, 7.385, 24.016], [1.653, 0.255, 22.587], [6.126, 0.309, 20.575], [1.259, 6.862, 22.809], [5.764, 8.806, 22.388], [0.295, 1.846, 22.003], [0.065, 5.148, 22.139], [0.801, 8.831, 22.924], [4.095, 2.627, 17.09], [6.511, 5.679, 10.283], [9.463, 4.049, 16.668], [8.196, 10.075, 13.702], [8.56, 1.866, 12.812], [5.305, 7.942, 15.749], [10.166, 5.13, 19.372], [5.072, 3.11, 19.956], [0.909, 10.211, 17.231], [9.998, 3.064, 18.434], [8.844, 4.371, 14.073], [7.752, 3.242, 18.491], [0.576, 8.238, 16.831], [5.795, 2.261, 11.895], [5.174, 6.22, 19.851], [2.485, 1.176, 15.041], [4.035, 10.032, 16.902], [3.946, 5.306, 15.877]]}, "structure_after_r2SCAN": {"cell_angstrom": [10.5, 10.5, 30.0], "elements": "O O O Si O O Si Si O O O O O O Si O O Si Si O O O Si O O Si Si Si Si O O O Si Si O O O O O O O O O Si O Si O O O O O O Si Si Si O Si O Si O Si O O Si O Si Si O O O O O O O Hf Hf O O O Hf O O O Hf O Hf Hf O O O O Hf O Hf O O Hf O Hf O Hf O O Hf O Hf O O O O O O Hf O O O O Hf Hf Hf O O O O O Hf O Hf O O O Hf Hf Hf O O Hf O Hf O O O O O Ba O Ba O O O O O Gd Ba O Gd Ba Ba O O Ba", "tags": "01010100010011000111100111110000001010000111001100110011100000001111001121211112211112222111111121111222212212222111221122211112121121122122112111111111111111111", "positions_angstrom": [[1.491, 1.993, 8.894], [2.551, 4.088, 10.337], [9.067, 2.102, 5.389], [3.507, 0.382, 14.057], [9.126, 8.83, 7.546], [4.224, 5.172, 12.008], [10.117, 4.784, 8.27], [3.852, 3.66, 6.558], [1.049, 8.034, 7.613], [3.252, 9.418, 10.404], [8.272, 7.332, 5.546], [5.706, 0.946, 8.116], [7.278, 2.003, 9.998], [0.247, 10.205, 8.925], [5.2, 6.271, 7.172], [8.322, 10.027, 5.351], [3.523, 3.583, 8.118], [0.476, 1.046, 9.764], [2.888, 5.488, 11.164], [1.425, 5.541, 11.962], [9.888, 8.715, 12.589], [2.605, 4.09, 5.645], [10.39, 8.672, 8.549], [1.333, 0.643, 11.081], [7.706, 8.011, 11.256], [8.593, 2.576, 11.222], [6.566, 9.146, 10.777], [-0.016, 5.013, 11.415], [1.323, 4.971, 6.02], [8.034, 4.657, 5.742], [4.728, 7.453, 6.166], [4.507, 6.543, 8.62], [7.152, 0.854, 8.867], [3.943, 8.838, 6.462], [2.94, 6.923, 10.372], [4.949, 4.838, 6.468], [10.212, 4.856, 9.831], [9.481, 3.463, 7.566], [6.614, 1.457, 5.67], [8.233, 0.871, 7.648], [0.058, 4.29, 5.28], [7.294, 9.901, 9.548], [3.409, 0.682, 12.494], [3.851, 8.047, 9.496], [1.112, 4.947, 7.648], [1.286, 8.006, 6.0], [9.671, 1.833, 10.216], [3.629, 1.654, 10.168], [4.82, 10.1, 6.035], [6.773, 6.34, 7.433], [10.071, 3.58, 12.017], [10.035, 7.878, 9.922], [9.26, 3.594, 5.949], [5.319, 1.043, 6.525], [2.788, 2.85, 9.35], [3.628, 9.286, 14.272], [2.913, 0.346, 10.963], [9.29, 6.03, 7.631], [9.034, 8.709, 5.922], [0.013, 8.662, 5.272], [8.076, 6.075, 6.549], [2.578, 8.879, 5.612], [1.52, 6.485, 5.523], [8.101, 0.973, 6.025], [5.388, 8.203, 10.185], [3.737, 8.542, 15.705], [9.37, 7.792, 11.427], [9.423, 6.188, 11.881], [3.565, 8.89, 8.041], [4.25, 2.17, 6.129], [6.186, 10.118, 11.971], [7.647, 3.921, 11.428], [6.528, 5.176, 23.971], [3.091, 0.665, 18.984], [3.816, 5.413, 24.071], [4.69, 9.926, 18.96], [8.67, 0.667, 19.083], [3.689, 8.295, 19.404], [7.446, 0.679, 16.08], [3.932, 1.51, 24.11], [7.84, 0.061, 24.113], [1.194, 7.227, 18.587], [6.347, 3.467, 15.726], [8.807, 6.385, 20.221], [4.886, 1.148, 14.539], [6.597, 7.103, 23.284], [1.034, 3.369, 22.502], [4.894, 7.126, 24.504], [10.114, 3.293, 24.09], [7.843, 5.985, 15.764], [0.605, 9.939, 20.584], [2.207, 0.703, 16.979], [8.65, 8.41, 19.541], [7.729, 10.049, 17.642], [7.964, 1.005, 21.647], [2.804, 4.788, 18.461], [9.19, 8.884, 23.906], [2.809, 9.247, 21.903], [3.058, 2.801, 18.967], [7.06, 3.64, 20.937], [9.118, 9.928, 20.615], [7.656, 7.861, 24.677], [7.943, 5.986, 22.14], [8.806, 4.913, 23.665], [5.323, 1.76, 22.677], [1.901, 8.351, 20.216], [2.346, 1.92, 23.029], [4.526, 5.2, 22.256], [5.969, 0.867, 18.137], [1.962, 4.826, 23.508], [2.61, -0.198, 24.27], [8.115, 8.817, 22.196], [6.018, 3.682, 22.523], [2.364, 6.508, 21.038], [8.486, 8.536, 16.607], [0.067, 7.121, 20.847], [9.889, 6.573, 24.15], [3.805, 8.74, 23.74], [7.449, 4.496, 17.121], [6.732, 7.244, 16.786], [4.263, 3.46, 24.585], [5.124, -0.179, 24.231], [7.651, 3.1, 23.569], [6.218, 8.789, 18.089], [2.451, 7.573, 15.925], [5.67, 1.73, 16.251], [1.306, 2.262, 17.879], [9.017, 1.605, 23.447], [7.637, 6.12, 18.607], [-0.162, 0.155, 24.058], [1.723, 3.548, 20.523], [6.571, 1.964, 19.902], [6.46, -0.08, 22.605], [1.336, 5.438, 19.651], [5.614, 5.613, 17.29], [2.509, 7.153, 23.966], [1.319, 0.024, 22.537], [5.834, 0.061, 20.539], [0.926, 6.631, 22.759], [5.43, 8.574, 22.337], [-0.03, 1.624, 21.967], [-0.275, 4.914, 22.101], [0.468, 8.6, 22.873], [3.886, 2.393, 17.074], [6.393, 5.779, 10.382], [9.264, 3.747, 16.67], [8.107, 10.037, 13.651], [8.246, 1.77, 12.608], [5.129, 7.704, 15.678], [9.927, 4.911, 19.331], [4.778, 2.851, 19.94], [0.73, 9.946, 17.189], [9.76, 2.786, 18.478], [8.6, 4.087, 13.973], [7.447, 2.992, 18.444], [0.361, 7.969, 16.715], [5.565, 2.254, 11.967], [4.926, 5.989, 19.762], [2.315, 0.936, 15.011], [3.813, 9.762, 16.862], [3.786, 5.073, 15.715]]}, "run_times": ["melt and quench of 2 cells with the learned potential PET-MAD, 64 runs (161 atoms): 1,948 to 7,378 s each on 4 vCPUs (AMD EPYC, Intel Xeon).", "r²SCAN relaxation in VASP, 126 runs (161 atoms): 1,208 to 7,001 s each on 16 vCPUs (AMD EPYC, Intel Xeon).", "HSE06 single point in VASP, 4 runs (161 atoms): 1,937 to 2,268 s each on 16 vCPUs (AMD EPYC)."]}